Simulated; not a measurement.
{"formula": "HgN3", "space_group": "P2_1/c", "property": "spin–orbit splittings at the band edges", "method": {"name": "r²SCAN with spin–orbit coupling", "program": "dft", "known_error": "In our tests on 11 semiconductors with no atom heavier than tellurium, r²SCAN's split-off energies were typically 5% under the measured ones (in Carrier and Wei, arXiv:cond-mat/0403409), while its gaps are usually too narrow, and its spin splittings have had only one test against measurement (Sakano et al., arXiv:1205.3005)."}, "notes": ["The bands, and so the gap, were made self-consistent with spin–orbit coupling, with no atom moved.", "The crystal has an inversion, which with time reversal keeps every level twofold, so no band's spins are split.", "Coordinates of k are in the reciprocal axes of the conventional cell.", "The remaining notes are on the crystal's structure and ground state.", "r²SCAN makes azides too stable beside N₂. So an azide can seem stable though the real one would release energy by giving off N₂.", "In a crystal of molecules, the gap in r²SCAN+rVV10 was typically 35 to 45% narrower than by G₀W₀ in our tests."], "values": {"r²SCAN_gap_without_the_coupling_eV": 2.47, "r²SCAN_gap_with_the_coupling_eV": 2.47, "valence_top_at": "zone-boundary point k = (0.5, 0, 0)", "conduction_bottom_at": "Γ", "valence_spin_splitting_meV": 0, "valence_spin_splitting_coefficient_α_eV_Å": 0, "conduction_spin_splitting_meV": 0, "conduction_spin_splitting_coefficient_α_eV_Å": 0}, "structure": {"cell": {"a": 3.476, "b": 12.488, "c": 6.207, "beta": 110.49}, "sites": [["Hg", "4e", 0.0927, 0.0383, 0.2027], ["N", "4e", 0.2385, 0.1008, 0.5498], ["N", "4e", 0.383, 0.189, 0.5931], ["N", "4e", 0.5267, 0.2278, 0.1451]], "relaxed_in": "r²SCAN+rVV10", "starting_structure": "a measured one from the Crystallography Open Database"}, "ground_state": {"method": "r²SCAN+rVV10", "program": "dft", "energy_above_hull_meV_per_atom": 567, "magnetic_order": "none"}, "notes_on_the_results": {"notes": ["Without the coupling, neither edge is a threefold level that lies clear of the other bands, so no split-off energy is given."]}, "run_times": {"this_property": ["r²SCAN single point (16 atoms, 36 k-points): 17 s on 4 vCPUs (Intel Xeon).", "r²SCAN single point (16 atoms, 160 k-points): 9 s on 16 vCPUs (AMD EPYC).", "r²SCAN single point with band energies (16 atoms, 36 k-points, bands at 117 k-points): 13 s on 16 vCPUs (AMD EPYC).", "r²SCAN single point with band energies, 2 runs (16 atoms, 36 k-points): 8 s (bands at 10 k-points) and 14 s (bands at 30 k-points) on 4 vCPUs (Intel Xeon).", "r²SCAN+SOC single point with band energies (16 atoms, 36 k-points, with a search for the band edges over many further k-points): 18 s on 16 vCPUs (Intel Xeon).", "Together these used 13 vCPU-minutes."]}}